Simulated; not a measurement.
{"material": "amorphous BaHfO₃ on monolayer WS₂", "family": "amorphous insulators on monolayer channels", "design": {"channel": "WS2", "host": "Hf", "guest": "Ba", "share": 0.5, "nitrogen": 0}, "what": "one cell of amorphous BaHfO₃", "formula": "Ba19Hf19O57", "method": "Quenched from the melt with the learned potential PET-MAD, which also gave the vibrations, and relaxed with its cell in r²SCAN (our DFT code). The gap with vibrations is from one snapshot, so its difference from the gap at rest is noisy. A gap is at Γ. It passes over one filled level for every 20 anions, and up to as many empty ones that are spread over fewer than ten atoms. The optical permittivity is from r²SCAN in VASP.", "check_against_measurements": {"summary": "This method failed its check, against 20 barriers for holes by photoemission on MoS₂ and WS₂ of one or more layers. A change of insulator was 1.31 eV off (root mean square), where 0.5 was allowed and predicting no change gives 1.28. The values were 1.0 eV off, and the worst, one each of TiO₂ and ZnO, 2.5 eV. Three changes of channel on silica were 0.95 eV off, against 0.57. Six conduction edges by internal photoemission were from 0.4 eV too low to 1.4 eV too high. These figures are from before hydrogen was tethered to the anions in the melt. The channel's gap, which the barrier for electrons subtracts, is unchecked, as are the density, the permittivity and the bonds.", "properties": {}}, "caveats": ["By our own rule, a cell is partly crystallised if its cations' strongest Bragg peak is over half a perfect crystal's. Glassy ones have 0.15 to 0.4 of it, and some lie between.", "The hybrid's gaps of these glasses can miss those of real films by about 2 eV either way. Silica's is 9.9 eV against a measured 8.9 (Afanas'ev and Stesmans, 2000)."], "quench_ps": 13.8, "partly_crystallised": false, "density_g_cm3": 6.775, "optical_permittivity_zz": 3.553, "gap_ev": {"r2scan": 3.817, "hse06": 4.731, "dielectric_dependent_pbe0": 5.742, "dielectric_dependent_pbe0_with_vibrations": 5.601}, "cations": {"Ba": {"anions_around": 6.105, "median_bond_angstrom": 2.718}, "Hf": {"anions_around": 5.789, "median_bond_angstrom": 2.094}}, "largest_force_left_ev_angstrom": 0.048, "structure_from_learned_potential": {"lattice_angstrom": [[12.01, 0.0, 0.0], [0.0, 12.01, 0.0], [0.0, 0.0, 12.01]], "sites_fractional": [["Ba", 0.8618, 0.2217, 0.3493], ["O", 0.3236, 0.6585, 0.5419], ["Ba", 0.9783, 0.9142, 0.9038], ["Ba", 0.1793, 0.2547, 0.4156], ["O", 0.7197, 0.8466, 0.6163], ["Ba", 0.4244, 0.4336, 0.9674], ["Ba", 0.1715, 0.5432, 0.9108], ["O", 0.0593, 0.8964, 0.6004], ["O", 0.9824, 0.3797, 0.4384], ["Hf", 0.4623, 0.9289, 0.7694], ["O", 0.4978, 0.5631, 0.1467], ["O", 0.5863, 0.9745, 0.4123], ["O", 0.8943, 0.8351, 0.4431], ["Hf", 0.2676, 0.8373, 0.9318], ["O", 0.6111, 0.0175, 0.0747], ["Ba", 0.0016, 0.2676, 0.8798], ["O", 0.0692, 0.2696, 0.2241], ["Ba", 0.0768, 0.0701, 0.1508], ["O", 0.6234, 0.9972, 0.7507], ["O", 0.31, 0.8375, 0.7667], ["O", 0.3285, 0.4575, 0.7766], ["Hf", 0.7075, 0.346, 0.9448], ["O", 0.0461, 0.4209, 0.0237], ["Hf", 0.2206, 0.5712, 0.451], ["Ba", 0.0666, 0.6898, 0.6733], ["Hf", 0.8916, 0.9106, 0.5993], ["O", 0.2233, 0.4486, 0.323], ["Hf", 0.5971, 0.4282, 0.2125], ["O", 0.4615, 0.2105, 0.9361], ["O", 0.5545, 0.7882, 0.8132], ["O", 0.7984, 0.0428, 0.5449], ["Hf", 0.7206, 0.8223, 0.7928], ["O", 0.1008, 0.2483, 0.6203], ["O", 0.6843, 0.3488, 0.323], ["Ba", 0.4999, 0.2487, 0.728], ["O", 0.4068, 0.9488, 0.9376], ["O", 0.7661, 0.0485, 0.2607], ["O", 0.8596, 0.2974, 0.6495], ["Hf", 0.1021, 0.4224, 0.1784], ["Hf", 0.3168, 0.1095, 0.9128], ["O", 0.1178, 0.7516, 0.93], ["O", 0.7423, 0.1914, 0.8459], ["Ba", 0.4639, 0.7791, 0.4218], ["O", 0.6344, 0.1611, 0.5928], ["O", 0.9837, 0.0334, 0.3382], ["Ba", 0.1761, 0.0533, 0.678], ["O", 0.3385, 0.2763, 0.5843], ["O", 0.1722, 0.4577, 0.5627], ["Hf", 0.8674, 0.9145, 0.2972], ["O", 0.9765, 0.8517, 0.1913], ["O", 0.2331, 0.2374, 0.8334], ["O", 0.8409, 0.4166, 0.8897], ["Ba", 0.4107, 0.6498, 0.7303], ["O", 0.4705, 0.8715, 0.2227], ["O", 0.75, 0.6768, 0.8672], ["O", 0.0003, 0.547, 0.2128], ["O", 0.092, 0.6664, 0.4442], ["Ba", 0.8708, 0.5736, 0.0284], ["O", 0.1813, 0.007, 0.9014], ["Hf", 0.2316, 0.3485, 0.6928], ["O", 0.924, 0.5441, 0.6067], ["O", 0.6009, 0.4107, 0.8425], ["O", 0.4928, 0.3214, 0.1481], ["O", 0.3054, 0.6588, 0.3095], ["Hf", 0.5152, 0.1664, 0.0881], ["Hf", 0.79, 0.1537, 0.6818], ["O", 0.4702, 0.4485, 0.3354], ["Ba", 0.5445, 0.7632, 0.0399], ["Hf", 0.7452, 0.075, 0.9765], ["O", 0.9118, 0.0484, 0.7259], ["Ba", 0.9016, 0.5905, 0.3965], ["O", 0.49, 0.0981, 0.2425], ["Ba", 0.5138, 0.2375, 0.4127], ["Ba", 0.1356, 0.7186, 0.1618], ["O", 0.3355, 0.117, 0.0859], ["O", 0.8907, 0.8079, 0.7348], ["Ba", 0.1216, 0.8796, 0.4064], ["O", 0.0816, 0.4268, 0.7564], ["O", 0.479, 0.9044, 0.6018], ["O", 0.701, 0.4531, 0.0785], ["O", 0.7173, 0.8329, 0.2463], ["O", 0.6768, 0.2181, 0.054], ["O", 0.2477, 0.8897, 0.1052], ["Hf", 0.6208, 0.9688, 0.2476], ["O", 0.35, 0.6942, 0.9536], ["O", 0.2528, 0.4858, 0.1097], ["O", 0.7624, 0.9177, 0.9211], ["Hf", 0.3513, 0.9867, 0.1956], ["Hf", 0.9973, 0.3912, 0.6001], ["Ba", 0.7545, 0.5254, 0.7256], ["O", 0.2585, 0.0218, 0.3214], ["Hf", 0.3598, 0.5238, 0.2374], ["O", 0.3788, 0.0755, 0.7585], ["O", 0.9, 0.0933, 0.0147], ["Hf", 0.6287, 0.9841, 0.5724]]}, "structure_after_r2scan": {"lattice_angstrom": [[12.075, 0.015, 0.073], [0.015, 11.35, 0.12], [0.073, 0.12, 12.365]], "sites_fractional": [["Ba", 0.8576, 0.2199, 0.3161], ["O", 0.3495, 0.6278, 0.5209], ["Ba", 0.9651, 0.8857, 0.9167], ["Ba", 0.1541, 0.2284, 0.4316], ["O", 0.7092, 0.8467, 0.6187], ["Ba", 0.4487, 0.4916, 0.958], ["Ba", 0.1634, 0.5173, 0.9177], ["O", 0.0479, 0.9063, 0.5923], ["O", 0.9579, 0.3357, 0.4541], ["Hf", 0.4687, 0.9399, 0.7735], ["O", 0.5191, 0.584, 0.1852], ["O", 0.6062, 0.0277, 0.4078], ["O", 0.8817, 0.8306, 0.4383], ["Hf", 0.2714, 0.8392, 0.9362], ["O", 0.5837, 0.0343, 0.0836], ["Ba", 0.9934, 0.246, 0.8715], ["O", 0.0624, 0.255, 0.2521], ["Ba", 0.0851, 0.0819, 0.1299], ["O", 0.6296, 0.0126, 0.7505], ["O", 0.3161, 0.8423, 0.771], ["O", 0.3163, 0.4747, 0.7645], ["Hf", 0.7082, 0.359, 0.9405], ["O", 0.1044, 0.3226, 0.032], ["Hf", 0.2375, 0.5519, 0.436], ["Ba", 0.0716, 0.6646, 0.648], ["Hf", 0.8802, 0.8985, 0.595], ["O", 0.2521, 0.4048, 0.3256], ["Hf", 0.6187, 0.4358, 0.1926], ["O", 0.4565, 0.2354, 0.9347], ["O", 0.5692, 0.794, 0.8128], ["O", 0.7992, 0.0544, 0.563], ["Hf", 0.7304, 0.8519, 0.7993], ["O", 0.0894, 0.2365, 0.6411], ["O", 0.7632, 0.4562, 0.2561], ["Ba", 0.4886, 0.2849, 0.7279], ["O", 0.4097, 0.9573, 0.9348], ["O", 0.7631, 0.0359, 0.2011], ["O", 0.851, 0.2898, 0.6916], ["Hf", 0.1286, 0.3882, 0.172], ["Hf", 0.3151, 0.1265, 0.9112], ["O", 0.128, 0.7434, 0.9447], ["O", 0.7391, 0.1897, 0.8819], ["Ba", 0.509, 0.7095, 0.3666], ["O", 0.6231, 0.174, 0.6052], ["O", 0.9662, 0.0152, 0.3023], ["Ba", 0.1952, 0.0374, 0.6831], ["O", 0.3228, 0.2737, 0.5861], ["O", 0.1547, 0.4513, 0.5488], ["Hf", 0.8518, 0.89, 0.2841], ["O", 0.9365, 0.7824, 0.1956], ["O", 0.2285, 0.2483, 0.8254], ["O", 0.8531, 0.4259, 0.9243], ["Ba", 0.4212, 0.661, 0.7031], ["O", 0.4652, 0.8809, 0.2345], ["O", 0.7778, 0.7189, 0.9007], ["O", 0.0272, 0.5189, 0.1805], ["O", 0.113, 0.6587, 0.4161], ["Ba", 0.8485, 0.5967, 0.0738], ["O", 0.1822, 0.0106, 0.9024], ["Hf", 0.2174, 0.3566, 0.6869], ["O", 0.9171, 0.5365, 0.5855], ["O", 0.621, 0.4299, 0.8233], ["O", 0.4658, 0.3581, 0.1324], ["O", 0.322, 0.6274, 0.3004], ["Hf", 0.4957, 0.1928, 0.0871], ["Hf", 0.7611, 0.1409, 0.7098], ["O", 0.5117, 0.4125, 0.3296], ["Ba", 0.5579, 0.7926, 0.0324], ["Hf", 0.7483, 0.0819, 0.0261], ["O", 0.8552, 0.9993, 0.7544], ["Ba", 0.9126, 0.5654, 0.3783], ["O", 0.4736, 0.1201, 0.2445], ["Ba", 0.4716, 0.2225, 0.433], ["Ba", 0.1583, 0.7002, 0.171], ["O", 0.3286, 0.1296, 0.0829], ["O", 0.8863, 0.7751, 0.7179], ["Ba", 0.1063, 0.8838, 0.4019], ["O", 0.0666, 0.4428, 0.7473], ["O", 0.4769, 0.9264, 0.6076], ["O", 0.657, 0.492, 0.0401], ["O", 0.6862, 0.8305, 0.2737], ["O", 0.6663, 0.2574, 0.0865], ["O", 0.2506, 0.8937, 0.1067], ["Hf", 0.6048, 0.9861, 0.2508], ["O", 0.3655, 0.6984, 0.9621], ["O", 0.267, 0.4867, 0.1124], ["O", 0.7364, 0.9369, 0.9463], ["Hf", 0.344, 0.9974, 0.2001], ["Hf", 0.9748, 0.3707, 0.6068], ["Ba", 0.7918, 0.561, 0.7514], ["O", 0.2469, 0.0329, 0.3191], ["Hf", 0.3799, 0.48, 0.233], ["O", 0.3857, 0.0931, 0.7648], ["O", 0.9114, 0.086, 0.0179], ["Hf", 0.6252, 0.9937, 0.5669]]}, "run_times": ["r²SCAN and HSE06 on the channel in our DFT code, 2 runs (3 to 12 atoms): 22 to 28 s each on 16 vCPUs (AMD EPYC, Intel Xeon).", "melt, quench and vibrations of the glass with PET-MAD, 6 runs (95 atoms): 847 to 1,868 s each on 4 vCPUs (AMD EPYC, Intel Xeon).", "r²SCAN relaxation of the glass in our DFT code, 6 runs (95 atoms): 130 to 1,600 s each on 16 vCPUs (AMD EPYC, Intel Xeon).", "levels of the glass in our DFT code, once with HSE06 and twice with dielectric-dependent PBE0, 6 runs (95 atoms): 449 to 1,434 s each on 16 vCPUs (AMD EPYC, Intel Xeon).", "melt and quench of the film with PET-MAD, 16 runs (117 atoms): 1,477 to 2,010 s each on 4 vCPUs (AMD EPYC).", "relaxation of the sheet on the film with PET-MAD and D3, 16 runs (153 atoms): 359 to 568 s each on 4 vCPUs (AMD EPYC).", "r²SCAN+rVV10 relaxation of the stack in our DFT code, 16 runs (153 atoms): 69 to 397 s each on 16 vCPUs (AMD EPYC, Intel Xeon)."]}